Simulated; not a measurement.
{"formula": "Rb2Mg(SeO4)2·6H2O", "space_group": "P2_1/c", "property": "elastic stiffness", "method": {"name": "r²SCAN, from the stresses under strains of about 1% with the atoms relaxed, at 0 K", "program": "dft", "known_error": "In our tests of r²SCAN on semiconductors and insulators without moments, the bulk modulus was typically 6% from the measured one (167 crystals), and the shear modulus 4%, mostly too high (57)."}, "notes": ["The constants are the independent ones, in Voigt's notation, with x along a and y in the plane of a and b.", "The first three moduli are a polycrystal's, as Hill's means of Reuss's and Voigt's bounds, and they give the sound speeds and the Debye temperature. The hydrostatic bulk modulus is a single crystal's, in the limit of zero pressure. The minimum conductivity is Cahill's estimate of what vibrations alone would carry in the same solid fully disordered, at high temperature, and isn't the crystal's.", "An elastically stable crystal can still have unstable vibrations.", "The remaining notes are on the crystal's structure and ground state.", "The gap in r²SCAN is typically 20 to 30% too narrow, by our tests."], "structure": {"cell": {"a": 6.348, "b": 12.575, "c": 9.351, "beta": 104.97}, "sites": [["Rb", "4e", 0.3382, 0.1559, 0.6322], ["Mg", "2a", 0, 0, 0], ["H", "4e", -0.0057, 0.1841, 0.8534], ["H", "4e", 0.0737, 0.5949, 0.7664], ["H", "4e", 0.0927, 0.1255, 0.2401], ["H", "4e", 0.3153, 0.0884, 0.2091], ["H", "4e", 0.3294, 0.6385, 0.5258], ["H", "4e", 0.3374, 0.5575, 0.401], ["Se", "4e", 0.2721, 0.6373, 0.0956], ["O", "4e", 0.0195, 0.109, 0.8336], ["O", "4e", 0.0406, 0.68, 0.1258], ["O", "4e", 0.1632, 0.1078, 0.1616], ["O", "4e", 0.2256, 0.5675, 0.9423], ["O", "4e", 0.2889, 0.5656, 0.4918], ["O", "4e", 0.403, 0.5606, 0.2335], ["O", "4e", 0.431, 0.7395, 0.0867]], "relaxed_in": "r²SCAN", "starting_structure": "a measured one from the Crystallography Open Database"}, "values": {"bulk_modulus_GPa": 25.2, "shear_modulus_GPa": 9.4, "young_modulus_GPa": 25.1, "poisson_ratio": 0.33, "elastically_stable": true, "elastic_constants_GPa": {"C11": 35.1, "C12": 18.1, "C13": 21.8, "C22": 41.4, "C23": 14.2, "C33": 43.2, "C44": 8.8, "C55": 13.9, "C66": 5.8, "C15": -4.2, "C25": 1.5, "C35": -1.2, "C46": 0.2}, "density_g_per_cm3": 2.71, "hydrostatic_bulk_modulus_GPa": 25.2, "bulk_modulus_bounds_GPa": [25.2, 25.3], "shear_modulus_bounds_GPa": [8.7, 10.1], "universal_anisotropy_index": 0.76, "bulk_over_shear_modulus": 2.68, "young_moduli_along_x_y_z_GPa": [19.6, 30.8, 29.3], "linear_compressibilities_along_x_y_z_per_TPa": [15.0, 13.6, 11.2], "longitudinal_sound_speed_km_per_s": 3.73, "transverse_sound_speed_km_per_s": 1.86, "mean_sound_speed_km_per_s": 2.09, "debye_temperature_K": 275, "minimum_lattice_thermal_conductivity_W_per_m_K": 0.81}, "ground_state": {"method": "r²SCAN", "program": "dft", "energy_above_hull_meV_per_atom": 0, "magnetic_order": "none"}, "run_times": {"this_property": ["r²SCAN relaxation in a fixed cell for the elastic constants, 9 runs (62 atoms, 36 k-points): from 39 s (5 steps) to 2.3 min (6 steps) on 16 vCPUs, summing to 12 min."]}}